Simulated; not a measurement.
{"formula": "AgGa2", "space_group": "P4/mmm", "property": "relaxed structure and formation energy", "method": {"name": "r²SCAN", "program": "dft", "known_error": "On alloys and other crystals with few anions or none in our tests, it missed measured formation enthalpies by 0.05 eV per atom and volumes by 1.5% on average. Its competing phases and elements may have used any of our builds. Put on one zero, their energies agreed within 0.13 meV per atom in nine of ten, but about one magnetic run in fifty ended in another state."}, "notes": ["A learned potential took the relaxation's first steps, and DFT finished it. No distortion of lower symmetry was looked for, except any that an order of spins or orbitals brings, so the crystal may be unstable against one.", "The hull is built from a list of measured and predicted phases of these elements, in the same method. Most of those were relaxed by a learned potential and then loosely by DFT, which in a few left the potential's cell as it was.", "In our tests the cohesive energies of 22 transition metals missed by 0.4 eV per atom on average, and a compound carries its elements' errors in proportion.", "The states at the Fermi level are averaged over about 0.1 eV.", "The formation energy is relative to fcc Ag and α-Ga."], "values": {"formation_energy_eV_per_atom": 0.047, "energy_above_hull_meV_per_atom": 54, "cohesive_energy_eV_per_atom": 2.8, "band_gap_eV": 0.0, "states_at_fermi_level_per_eV_per_atom": 0.31, "unenhanced_sommerfeld_coefficient_mJ_per_K2_per_mol_of_atoms": 0.72, "density_g_per_cm3": 7.63, "volume_Å3_per_atom": 17.93, "magnetic_order": "none", "dimensions_of_bonding": 3, "is_polar": false, "nearest_neighbours_Å": {"Ga–Ga": 2.48, "Ag–Ga": 2.78}, "neighbours": {"Ag": "8 Ga at 2.78 Å and 4 Ag at 2.96 Å [cuboctahedron]", "Ga": "5 Ga (1 at 2.48 and 4 at 2.96 Å) and 4 Ag at 2.78 Å"}, "lowest_mixture_of_other_formulas": [{"formula": "Ga", "share_of_atoms": 0.556}, {"formula": "Ag3Ga", "space_group": "R3", "share_of_atoms": 0.444, "formation_energy_eV_per_atom": -0.014, "structure_is_by_analogy": true}], "energy_above_that_mixture_meV_per_atom": 54}, "structure": {"cell": {"a": 2.955, "c": 6.16}, "sites": [["Ag", "1a", 0, 0, 0], ["Ga", "2h", 0.5, 0.5, 0.2983]], "relaxed_in": "r²SCAN", "before_relaxation": {"source": "a calculated one, made by putting other elements into a structure from the Materials Project or the Crystallography Open Database and relaxing it with the learned potential PET-OMat", "space_group": "P4/mmm", "cell": {"a": 3.005, "c": 6.228}, "sites": [["Ag", "1a", 0, 0, 0], ["Ga", "2h", 0.5, 0.5, 0.2971]]}}, "notes_on_the_results": {"notes": ["Learned potentials relaxed some other structures of this formula and put them higher, and DFT didn't calculate them, so one may still be lower. The nearest are in space groups Fm-3m and I4/mcm, and are estimated to lie about 35 and 65 meV per atom higher.", "The relaxed crystal is itself among the listed phases, one built by analogy with a form of CuGa₂.", "No lower state came from starting with parallel spins."]}, "run_times": {"relaxation_and_ground_state": ["r²SCAN single point, 4 runs (3 atoms): from 3 s (576 k-points, light settings) to 7 s (576 k-points, spin-polarised, light settings) on 4 vCPUs (AMD EPYC), summing to 21 s.", "r²SCAN relaxation (3 atoms, 648 k-points, 6 steps): 5 s on 4 vCPUs (AMD EPYC).", "r²SCAN relaxation (3 atoms, 3,872 k-points, 5 steps): 6 s on 16 vCPUs (AMD EPYC).", "r²SCAN single point with band energies (3 atoms, 784 k-points, bands at 364 k-points): 9 s on 4 vCPUs (AMD EPYC).", "Together these used 3.9 vCPU-minutes."]}}